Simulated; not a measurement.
{"material": "YSi on β-Ga₂O₃(100)", "family": "contacts to zinc oxide and gallium oxide", "design": {"semiconductor": "beta-Ga2O3", "face": "(100)", "contact": "YSi"}, "name": "YSi on β-Ga₂O₃(100)", "semiconductor": "beta-Ga2O3", "semiconductor_face": "(100)", "contact": "YSi", "contact_structure": "CrB type", "contact_space_group": "Cmcm", "spin": "none, so any magnetic order is left out", "terminating_element": null, "segregated_element": null, "method": "Periodic cells of alternating semiconductor and contact, each with two interfaces and its own orientation of the contact, which takes the strain. The learned potential PET-MAD chose each cell's endings and arrangement. The DFT code then relaxed all but the semiconductor's middle in r²SCAN (PAW, 480 eV). A barrier joins r²SCAN's Fermi level to the bulk's HSE06 band edges through the electrostatic potential in that middle. It and the interface energy are means of the cell's two interfaces. The interface energy is against the bulk semiconductor and the strained contact, whose strain energy is the learned potential's, at the chemical potentials given, which are in the middle of any range that is left free, and against the pure element for any added atoms. That with no reservoir has each cell at the potentials that favour it least, of those that the two crystals allow. A relaxation has settled once its forces are under 0.12 eV/Å and the next step promises under 0.03 eV, or once they are under 0.35 eV/Å and two steps have gained under 0.03 eV.", "check_against_measurements": {"summary": "This method failed its comparison with measurements on such contacts. Against published electron barriers of 28 contacts on ZnO and β-Ga₂O₃, it was 0.57 eV off (root mean square), and 0.28 eV too low on average. The difference between two contacts was 0.75 eV off, which is worse than the 0.25 eV of predicting none, as it makes barriers vary with the metal far more than measured ones do. Compounds and interface energies are unchecked. That comparison came before the search was made to favour stoichiometric faces, and a rerun of most of its cases was still worse than predicting none. The calculated gaps of ZnO and β-Ga₂O₃ are only 2.50 and 4.19 eV, against a measured 3.35 (as quoted in Allen's thesis, University of Canterbury, 2008) and 4.88 (as quoted by Mock et al., Physical Review B 96, 245205, 2017), so hole barriers are probably too low. So these values are this method's, and aren't known to be a real contact's.", "properties": {}}, "notes": ["every interface is clean and at 0 K; the search lets the outer 3 to 4 Å of each crystal mix, which for a reactive metal can take up most or all of the contact, as that may be only 11 Å thick", "the search is short and can miss the lowest arrangement, and the barriers have no image lowering or band bending", "the k-mesh is shifted to leave out the zone's centre, so states at a band's very edge aren't sampled; a negative barrier means that the Fermi level lies in the band, and its size is rough", "in choosing the cells, any more or less O than a stoichiometric face has was priced at whichever end of the semiconductor's range of chemical potentials favours it least"], "caution": "Some of these results are doubtful; see the notes after them.", "electron_barrier_eV": 0.14, "hole_barrier_eV": 4.05, "hse06_band_gap_eV": 4.19, "interface_energy_J_per_m2": -3.29, "interface_energy_with_no_reservoir_J_per_m2": -0.82, "values_are": "means over the cells", "cells_without_a_result": 0, "barrier_standard_error_eV": 0.23, "barrier_standard_error_is": "from the difference between a cell's two interfaces", "chemical_potentials_against_the_elements_eV": {"Ga": -2.61, "O": -1.74, "Y": -0.92, "Si": -0.92}, "cells": [{"contact_face": "(021)", "contact_strains_percent": [-0.4, -5.0], "area_angstrom2": 52.9, "formula": "Ga50O82Si16Y22", "electron_barrier_eV": 0.21, "hole_barrier_eV": 3.98, "interface_energy_J_per_m2": -3.54, "rough_electron_barriers_at_the_semiconductors_upper_and_lower_faces_from_the_field_in_its_middle_eV": [-0.27, 0.68], "k_mesh": [4, 4, 1], "largest_force_eV_per_angstrom": 0.16, "relaxation_settled": true, "thickest_mixed_layer_angstrom": 1.8, "contact_atoms": 38, "contact_atoms_over_3.6_angstrom_from_the_semiconductors": 21, "structure_from_the_learned_potential": {"lattice_angstrom": [[3.038, 5.808, 0.0], [-6.077, 5.808, 0.0], [0.067, -2.105, 42.439]], "species": ["Y", "Y", "Si", "Si", "Si", "Si", "Y", "Y", "O", "Y", "Y", "O", "O", "O", "O", "O", "O", "O", "O", "Ga", "O", "Ga", "Ga", "Ga", "Ga", "Ga", "O", "O", "O", "O", "O", "O", "Ga", "Ga", "Ga", "Ga", "Ga", "Ga", "O", "O", "O", "O", "O", "O", "O", "O", "O", "O", "O", "O", "Ga", "Ga", "Ga", "Ga", "Ga", "Ga", "O", "O", "O", "O", "O", "O", "Ga", "Ga", "Ga", "Ga", "Ga", "Ga", "O", "O", "O", "O", "O", "O", "O", "O", "O", "O", "O", "O", "Ga", "Ga", "Ga", "Ga", "Ga", "Ga", "O", "O", "O", "O", "O", "O", "Ga", "Ga", "Ga", "Ga", "Ga", "Ga", "O", "O", "O", "O", "O", "O", "O", "O", "O", "O", "O", "Ga", "O", "Ga", "Ga", "Ga", "Ga", "Ga", "O", "O", "O", "O", "O", "O", "Ga", "Ga", "Ga", "Ga", "O", "Ga", "Ga", "O", "O", "O", "O", "O", "Ga", "O", "Y", "Ga", "Y", "O", "O", "O", "Y", "O", "O", "Y", "Y", "Y", "Si", "Si", "Si", "Si", "Y", "Y", "Y", "Y", "Si", "Si", "Si", "Si", "Y", "Y", "Y", "Y", "Si", "Si", "Si", "Si", "Y", "Y"], "cartesian_positions_angstrom": [[-0.071, 8.651, -16.947], [2.932, 5.719, -16.833], [-2.773, 8.839, -15.964], [0.151, 5.998, -15.866], [-4.37, 7.257, -15.235], [-1.479, 4.461, -15.18], [1.459, 4.026, -13.731], [-1.251, 1.786, -13.599], [2.829, 5.696, -13.693], [-1.776, 7.127, -13.383], [-4.422, 4.635, -13.324], [-0.187, 8.507, -13.067], [-2.876, 8.868, -12.847], [-0.03, 3.097, -12.669], [-1.571, 1.564, -11.126], [-1.558, 7.327, -11.073], [-4.47, 4.317, -11.052], [-4.528, 7.41, -10.999], [1.565, 4.281, -11.008], [-3.014, 2.899, -10.869], [-1.588, 4.233, -10.918], [-3.088, 8.732, -10.851], [0.013, 2.979, -10.823], [1.528, 5.852, -10.045], [-4.543, 5.878, -9.978], [-1.532, 5.798, -9.958], [0.018, 5.864, -9.001], [-0.004, 0.06, -9.001], [-0.018, 8.673, -8.943], [-3.042, 5.887, -8.945], [-3.02, 8.73, -8.939], [-0.002, 2.889, -8.925], [-1.533, 2.917, -7.874], [1.529, 2.923, -7.869], [-1.517, 8.728, -7.855], [0.004, 5.74, -7.041], [-3.041, 11.553, -7.041], [-3.04, 5.74, -7.016], [-1.518, 4.529, -7.018], [1.523, 4.531, -7.005], [-4.56, 4.532, -6.997], [1.517, 7.149, -6.896], [-4.558, 7.155, -6.893], [-1.515, 7.148, -6.887], [-3.038, 5.959, -5.061], [0.0, 0.151, -5.067], [0.001, 5.957, -5.068], [-3.038, 8.578, -4.931], [0.0, 2.77, -4.931], [0.0, 8.578, -4.931], [-1.519, 7.369, -4.864], [-4.557, 7.369, -4.864], [-1.519, 1.561, -4.864], [-3.038, 4.38, -4.054], [-3.038, 10.188, -4.054], [0.0, 4.38, -4.054], [-1.519, 4.423, -3.02], [-4.557, 4.423, -3.02], [1.519, 4.423, -3.02], [-1.519, 7.234, -2.931], [-4.557, 7.234, -2.931], [1.519, 7.234, -2.931], [0.0, 7.276, -1.897], [-3.038, 7.276, -1.897], [0.0, 1.469, -1.897], [-1.519, 4.288, -1.087], [-1.519, 10.096, -1.087], [1.519, 4.288, -1.087], [0.0, 3.079, -1.02], [-3.038, 3.079, -1.02], [-3.038, 8.886, -1.02], [0.0, 5.69, -0.913], [-3.038, 5.69, -0.913], [-3.038, 11.498, -0.913], [-1.519, 4.504, 0.913], [-4.557, 4.504, 0.913], [1.519, 4.504, 0.913], [-1.519, 7.116, 1.02], [-4.557, 7.116, 1.02], [1.519, 7.116, 1.02], [0.0, 5.907, 1.087], [-3.038, 5.907, 1.087], [0.0, 0.099, 1.087], [-1.519, 2.918, 1.897], [-1.519, 8.726, 1.897], [1.519, 2.918, 1.897], [0.0, 2.961, 2.931], [-3.038, 2.961, 2.931], [-3.038, 8.769, 2.931], [0.0, 5.772, 3.02], [-3.038, 5.772, 3.02], [-3.038, 11.58, 3.02], [1.519, 5.814, 4.054], [-1.519, 5.814, 4.054], [-4.557, 5.814, 4.054], [0.0, 2.826, 4.864], [0.0, 8.634, 4.864], [-3.038, 8.634, 4.864], [-4.557, 7.424, 4.931], [-1.519, 1.616, 4.931], [-1.519, 7.424, 4.931], [1.519, 4.238, 5.089], [-1.51, 4.237, 5.083], [-1.526, 10.048, 5.085], [-3.019, 3.043, 6.899], [-3.048, 8.865, 6.918], [-0.008, 3.034, 6.944], [-3.036, 5.646, 7.028], [-0.003, 5.652, 7.03], [-4.557, 4.451, 7.028], [-3.042, 11.465, 7.101], [1.507, 4.449, 7.042], [-1.517, 4.435, 7.048], [-3.057, 7.268, 7.837], [0.032, 7.274, 7.842], [0.016, 1.472, 7.946], [-1.506, 7.317, 8.883], [-4.516, 7.311, 8.985], [-1.483, 10.061, 8.985], [1.492, 7.286, 9.008], [1.47, 4.36, 9.031], [-1.544, 4.336, 9.044], [-3.033, 10.084, 9.923], [-3.058, 4.449, 10.055], [-0.036, 4.324, 10.066], [-1.555, 7.325, 10.727], [-5.977, 5.83, 10.899], [1.655, 7.044, 10.89], [-4.554, 7.173, 10.946], [-2.966, 6.028, 11.022], [0.026, 2.753, 11.034], [-3.025, 8.63, 11.133], [-0.13, 5.95, 11.152], [-0.192, 8.765, 11.244], [-2.049, 2.958, 12.819], [-4.657, 7.148, 12.96], [-3.57, 9.063, 13.339], [-0.499, 1.047, 13.508], [-0.431, 5.941, 13.552], [-2.206, 4.476, 13.88], [-2.127, 7.381, 13.972], [0.661, 4.176, 14.323], [-3.778, 5.925, 14.681], [-2.28, 10.098, 14.866], [0.48, 7.271, 15.232], [-0.851, 3.039, 15.651], [-1.397, 8.273, 15.896], [1.806, 5.313, 15.903], [-4.161, 8.368, 17.007], [-1.129, 5.577, 17.118], [0.284, 1.069, 17.842], [-2.756, 4.009, 17.862], [0.609, 7.163, 18.978], [-2.438, 10.043, 19.022], [0.062, 3.767, 19.077], [-3.003, 6.663, 19.058], [0.392, 1.172, 20.307], [-2.64, 4.06, 20.32], [1.748, 5.34, 20.955], [-1.292, 8.232, 20.961], [-3.972, 8.557, 22.13], [-0.922, 5.638, 22.124], [-1.493, 2.245, 22.292], [-4.54, 5.162, 22.277], [1.901, 5.448, 23.497], [-1.16, 8.366, 23.458], [0.221, 3.832, 24.116], [-2.817, 6.743, 24.085], [0.552, 1.208, 25.357], [-2.476, 4.124, 25.259]]}, "structure_relaxed_in_r2scan": {"lattice_angstrom": [[3.038, 5.808, 0.0], [-6.077, 5.808, 0.0], [0.013, -2.081, 42.47]], "species": ["Y", "Y", "Si", "Si", "Si", "Si", "Y", "Y", "O", "Y", "Y", "O", "O", "O", "O", "O", "O", "O", "O", "Ga", "O", "Ga", "Ga", "Ga", "Ga", "Ga", "O", "O", "O", "O", "O", "O", "Ga", "Ga", "Ga", "Ga", "Ga", "Ga", "O", "O", "O", "O", "O", "O", "O", "O", "O", "O", "O", "O", "Ga", "Ga", "Ga", "Ga", "Ga", "Ga", "O", "O", "O", "O", "O", "O", "Ga", "Ga", "Ga", "Ga", "Ga", "Ga", "O", "O", "O", "O", "O", "O", "O", "O", "O", "O", "O", "O", "Ga", "Ga", "Ga", "Ga", "Ga", "Ga", "O", "O", "O", "O", "O", "O", "Ga", "Ga", "Ga", "Ga", "Ga", "Ga", "O", "O", "O", "O", "O", "O", "O", "O", "O", "O", "O", "Ga", "O", "Ga", "Ga", "Ga", "Ga", "Ga", "O", "O", "O", "O", "O", "O", "Ga", "Ga", "Ga", "Ga", "O", "Ga", "Ga", "O", "O", "O", "O", "O", "Ga", "O", "Y", "Ga", "Y", "O", "O", "O", "Y", "O", "O", "Y", "Y", "Y", "Si", "Si", "Si", "Si", "Y", "Y", "Y", "Y", "Si", "Si", "Si", "Si", "Y", "Y", "Y", "Y", "Si", "Si", "Si", "Si", "Y", "Y"], "cartesian_positions_angstrom": [[-0.071, 8.692, -16.951], [2.931, 5.75, -16.917], [-2.798, 8.87, -15.937], [0.147, 6.036, -15.841], [-4.368, 7.246, -15.244], [-1.507, 4.532, -15.126], [1.45, 4.051, -13.708], [-1.25, 1.817, -13.613], [2.774, 5.72, -13.457], [-1.772, 7.182, -13.44], [-4.443, 4.699, -13.33], [-0.164, 8.543, -12.956], [-2.884, 8.887, -12.811], [-0.0, 3.076, -12.643], [-1.561, 1.572, -11.061], [-1.58, 7.319, -11.056], [-4.468, 4.324, -11.018], [-4.529, 7.418, -10.923], [1.552, 4.264, -10.932], [-3.014, 2.906, -10.908], [-1.57, 4.216, -10.85], [-3.084, 8.73, -10.857], [0.01, 2.959, -10.805], [1.526, 5.852, -10.02], [-4.543, 5.868, -9.954], [-1.533, 5.804, -9.953], [0.011, 5.865, -8.963], [-0.004, 0.052, -8.96], [-0.025, 8.673, -8.927], [-3.039, 5.875, -8.909], [-3.016, 8.732, -8.91], [-0.002, 2.884, -8.882], [-1.543, 2.92, -7.878], [1.532, 2.924, -7.867], [-1.514, 8.729, -7.853], [0.003, 5.733, -7.037], [-3.041, 11.548, -7.034], [-3.039, 5.732, -7.008], [-1.52, 4.518, -6.966], [1.523, 4.523, -6.96], [-4.56, 4.523, -6.948], [1.514, 7.149, -6.866], [-4.556, 7.152, -6.861], [-1.516, 7.147, -6.855], [-3.038, 5.968, -5.025], [-0.0, 0.16, -5.032], [-0.0, 5.965, -5.033], [-3.038, 8.578, -4.931], [0.0, 2.77, -4.931], [0.0, 8.578, -4.931], [-1.519, 7.369, -4.864], [-4.557, 7.369, -4.864], [-1.519, 1.561, -4.864], [-3.038, 4.38, -4.054], [-3.038, 10.188, -4.054], [0.0, 4.38, -4.054], [-1.519, 4.423, -3.02], [-4.557, 4.423, -3.02], [1.519, 4.423, -3.02], [-1.519, 7.234, -2.931], [-4.557, 7.234, -2.931], [1.519, 7.234, -2.931], [0.0, 7.276, -1.897], [-3.038, 7.276, -1.897], [0.0, 1.469, -1.897], [-1.519, 4.288, -1.087], [-1.519, 10.096, -1.087], [1.519, 4.288, -1.087], [0.0, 3.079, -1.02], [-3.038, 3.079, -1.02], [-3.038, 8.886, -1.02], [0.0, 5.69, -0.913], [-3.038, 5.69, -0.913], [-3.038, 11.498, -0.913], [-1.519, 4.504, 0.913], [-4.557, 4.504, 0.913], [1.519, 4.504, 0.913], [-1.519, 7.116, 1.02], [-4.557, 7.116, 1.02], [1.519, 7.116, 1.02], [0.0, 5.907, 1.087], [-3.038, 5.907, 1.087], [0.0, 0.099, 1.087], [-1.519, 2.918, 1.897], [-1.519, 8.726, 1.897], [1.519, 2.918, 1.897], [0.0, 2.961, 2.931], [-3.038, 2.961, 2.931], [-3.038, 8.769, 2.931], [0.0, 5.772, 3.02], [-3.038, 5.772, 3.02], [-3.038, 11.58, 3.02], [1.519, 5.814, 4.054], [-1.519, 5.814, 4.054], [-4.557, 5.814, 4.054], [0.0, 2.826, 4.864], [0.0, 8.634, 4.864], [-3.038, 8.634, 4.864], [-4.557, 7.424, 4.931], [-1.519, 1.616, 4.931], [-1.519, 7.424, 4.931], [1.518, 4.231, 5.056], [-1.506, 4.227, 5.047], [-1.521, 10.038, 5.048], [-3.007, 3.026, 6.863], [-3.044, 8.855, 6.871], [-0.008, 3.02, 6.91], [-3.022, 5.638, 6.957], [-0.0, 5.649, 6.989], [-4.551, 4.452, 7.016], [-3.041, 11.467, 7.042], [1.51, 4.447, 7.044], [-1.51, 4.422, 7.052], [-3.039, 7.248, 7.808], [0.062, 7.261, 7.853], [0.015, 1.456, 7.96], [-1.496, 7.297, 8.84], [-4.494, 7.288, 8.922], [-1.476, 10.037, 8.922], [1.508, 7.25, 9.016], [1.467, 4.351, 8.994], [-1.554, 4.294, 9.012], [-3.024, 10.039, 9.887], [-3.074, 4.409, 10.047], [-0.045, 4.287, 10.063], [-1.545, 7.304, 10.695], [-5.894, 5.771, 10.837], [1.688, 6.941, 10.964], [-4.524, 7.157, 10.94], [-2.965, 6.018, 10.941], [0.133, 2.715, 10.973], [-3.038, 8.596, 11.08], [-0.221, 5.883, 11.141], [-0.284, 8.773, 11.244], [-2.018, 3.115, 12.785], [-4.634, 7.163, 12.95], [-3.58, 9.117, 13.308], [-0.443, 1.182, 13.407], [-0.537, 6.022, 13.565], [-2.311, 4.583, 13.941], [-2.173, 7.48, 13.975], [0.674, 4.301, 14.219], [-3.808, 6.014, 14.84], [-2.351, 10.228, 14.825], [0.449, 7.351, 15.13], [-0.904, 3.124, 15.59], [-1.419, 8.38, 15.866], [1.752, 5.406, 15.856], [-4.164, 8.494, 16.976], [-1.133, 5.678, 17.052], [0.287, 1.168, 17.754], [-2.758, 4.11, 17.79], [0.608, 7.264, 18.956], [-2.442, 10.153, 18.972], [0.04, 3.865, 19.04], [-3.017, 6.756, 19.012], [0.379, 1.262, 20.28], [-2.659, 4.155, 20.29], [1.717, 5.412, 20.907], [-1.336, 8.3, 20.917], [-4.005, 8.642, 22.119], [-0.948, 5.723, 22.114], [-1.531, 2.309, 22.263], [-4.577, 5.224, 22.248], [1.863, 5.524, 23.51], [-1.192, 8.423, 23.459], [0.175, 3.906, 24.118], [-2.854, 6.807, 24.103], [0.481, 1.27, 25.367], [-2.522, 4.171, 25.246]]}}, {"contact_face": "(110)", "contact_strains_percent": [5.5, 1.9], "area_angstrom2": 70.6, "formula": "Ga69O112Si17Y24", "electron_barrier_eV": 0.09, "hole_barrier_eV": 4.09, "interface_energy_J_per_m2": -3.25, "rough_electron_barriers_at_the_semiconductors_upper_and_lower_faces_from_the_field_in_its_middle_eV": [0.37, -0.18], "k_mesh": [6, 2, 1], "largest_force_eV_per_angstrom": 0.097, "relaxation_settled": true, "thickest_mixed_layer_angstrom": 3.9, "contact_atoms": 41, "contact_atoms_over_3.6_angstrom_from_the_semiconductors": 18, "structure_from_the_learned_potential": {"lattice_angstrom": [[0.0, 5.808, 0.0], [-12.153, 0.0, 0.0], [-5.309, -1.768, 41.082]], "species": ["Si", "Si", "Si", "Si", "Si", "Ga", "Y", "Y", "O", "Y", "O", "Ga", "Y", "Ga", "O", "O", "O", "O", "Ga", "O", "Y", "O", "O", "Y", "O", "O", "O", "O", "O", "Ga", "O", "Ga", "Ga", "O", "O", "Ga", "Ga", "Ga", "Ga", "Ga", "O", "O", "O", "O", "O", "O", "O", "O", "Ga", "Ga", "Ga", "Ga", "Ga", "O", "Ga", "O", "Ga", "Ga", "O", "O", "O", "O", "O", "O", "O", "O", "O", "O", "O", "O", "O", "O", "Ga", "Ga", "Ga", "Ga", "Ga", "Ga", "Ga", "Ga", "O", "O", "O", "O", "O", "O", "O", "O", "Ga", "Ga", "Ga", "Ga", "Ga", "Ga", "Ga", "Ga", "O", "O", "O", "O", "O", "O", "O", "O", "O", "O", "O", "O", "O", "O", "O", "O", "Ga", "Ga", "Ga", "Ga", "Ga", "Ga", "Ga", "Ga", "O", "O", "O", "O", "O", "O", "O", "O", "Ga", "Ga", "Ga", "Ga", "Ga", "Ga", "Ga", "Ga", "O", "O", "O", "O", "O", "O", "O", "O", "O", "O", "O", "O", "O", "O", "O", "O", "Ga", "Ga", "Ga", "Ga", "Ga", "Ga", "Ga", "Ga", "O", "O", "O", "O", "O", "O", "O", "O", "Ga", "Ga", "Ga", "Ga", "Ga", "O", "Ga", "Ga", "O", "O", "O", "Ga", "O", "O", "O", "O", "Ga", "O", "O", "O", "O", "O", "Y", "O", "Y", "O", "Y", "Y", "Y", "Y", "Si", "Si", "Si", "Si", "Si", "Si", "Y", "Y", "Y", "Y", "Y", "Y", "Si", "Si", "Si", "Si", "Si", "Si", "Y", "Y", "Y", "Y", "Y", "Y"], "cartesian_positions_angstrom": [[-6.228, 4.971, -17.339], [-10.352, 4.835, -17.278], [-2.232, 5.008, -17.242], [-4.238, 3.657, -16.904], [-0.294, 3.576, -16.746], [-8.174, 3.433, -16.623], [-0.056, 0.67, -15.74], [-8.446, 0.54, -15.451], [-10.415, 1.716, -14.969], [-4.596, 2.387, -14.279], [-6.726, 1.334, -14.253], [-7.653, 3.072, -14.133], [-10.64, 3.892, -14.083], [-1.534, 2.443, -14.059], [-12.05, 5.67, -13.645], [-9.211, 5.551, -13.562], [-4.119, 0.438, -13.483], [-6.103, 3.728, -13.372], [-10.501, 1.045, -13.1], [-2.945, 3.36, -13.046], [-2.16, 5.502, -12.95], [-0.004, 2.766, -12.934], [-9.089, 2.682, -12.903], [-6.085, 5.743, -12.641], [-10.682, 1.357, -11.224], [-1.708, 1.432, -11.196], [-7.405, 1.578, -11.065], [-10.603, 4.098, -11.082], [-4.653, 1.71, -11.05], [-0.011, 2.873, -11.026], [-1.551, 4.299, -11.028], [-8.986, 2.971, -11.009], [-3.067, 2.945, -10.988], [-4.639, 4.434, -11.016], [-7.481, 4.345, -11.0], [-6.054, 3.022, -10.696], [-10.639, 5.666, -10.098], [-1.514, 0.038, -9.928], [-4.546, 0.152, -9.91], [-7.609, 0.1, -9.908], [-0.024, 2.81, -9.095], [-9.075, 2.843, -9.062], [-12.112, 0.021, -9.034], [-3.061, 2.916, -9.024], [-9.168, 0.034, -9.029], [-3.033, 0.101, -8.948], [-6.073, 0.112, -8.929], [-6.066, 2.942, -8.839], [-10.636, 2.865, -8.012], [-1.518, 2.901, -7.958], [-7.635, 2.92, -7.847], [-4.51, 2.939, -7.827], [-12.135, 5.718, -7.054], [-10.64, 4.472, -7.116], [-9.153, 5.73, -7.04], [-1.504, 4.515, -7.097], [-3.015, 5.747, -7.002], [-6.081, 5.741, -7.001], [-7.624, 4.548, -7.037], [-4.537, 4.552, -6.99], [-10.638, 1.33, -6.954], [-1.503, 1.343, -6.943], [-7.625, 1.335, -6.906], [-4.536, 1.349, -6.887], [-3.013, 0.151, -5.067], [0.006, 0.138, -5.101], [-9.14, 0.143, -5.085], [-6.082, 0.152, -5.069], [-3.038, 2.77, -4.931], [0.0, 2.77, -4.931], [-9.115, 2.77, -4.931], [-6.076, 2.77, -4.931], [-1.519, 1.561, -4.864], [-10.634, 1.561, -4.864], [-7.596, 1.561, -4.864], [-4.557, 1.561, -4.864], [-3.038, 4.38, -4.054], [0.0, 4.38, -4.054], [-9.115, 4.38, -4.054], [-6.076, 4.38, -4.054], [-1.519, 4.423, -3.02], [-10.634, 4.423, -3.02], [-7.596, 4.423, -3.02], [-4.557, 4.423, -3.02], [-1.519, 1.426, -2.931], [-10.634, 1.426, -2.931], [-7.596, 1.426, -2.931], [-4.557, 1.426, -2.931], [0.0, 1.469, -1.897], [-9.115, 1.469, -1.897], [-6.076, 1.469, -1.897], [-3.038, 1.469, -1.897], [-1.519, 4.288, -1.087], [-10.634, 4.288, -1.087], [-7.596, 4.288, -1.087], [-4.557, 4.288, -1.087], [0.0, 3.079, -1.02], [-9.115, 3.079, -1.02], [-6.076, 3.079, -1.02], [-3.038, 3.079, -1.02], [0.0, 5.69, -0.913], [-9.115, 5.69, -0.913], [-6.076, 5.69, -0.913], [-3.038, 5.69, -0.913], [-1.519, 4.504, 0.913], [-10.634, 4.504, 0.913], [-7.596, 4.504, 0.913], [-4.557, 4.504, 0.913], [-1.519, 1.308, 1.02], [-10.634, 1.308, 1.02], [-7.596, 1.308, 1.02], [-4.557, 1.308, 1.02], [0.0, 0.099, 1.087], [-9.115, 0.099, 1.087], [-6.076, 0.099, 1.087], [-3.038, 0.099, 1.087], [-1.519, 2.918, 1.897], [-10.634, 2.918, 1.897], [-7.596, 2.918, 1.897], [-4.557, 2.918, 1.897], [0.0, 2.961, 2.931], [-9.115, 2.961, 2.931], [-6.076, 2.961, 2.931], [-3.038, 2.961, 2.931], [0.0, 5.772, 3.02], [-9.115, 5.772, 3.02], [-6.076, 5.772, 3.02], [-3.038, 5.772, 3.02], [-10.634, 0.006, 4.054], [-7.596, 0.006, 4.054], [-4.557, 0.006, 4.054], [-1.519, 0.006, 4.054], [0.0, 2.826, 4.864], [-9.115, 2.826, 4.864], [-6.076, 2.826, 4.864], [-3.038, 2.826, 4.864], [-10.634, 1.616, 4.931], [-7.596, 1.616, 4.931], [-4.557, 1.616, 4.931], [-1.519, 1.616, 4.931], [-10.617, 4.232, 5.063], [-7.597, 4.235, 5.079], [-4.567, 4.231, 5.062], [-1.524, 4.233, 5.07], [-12.13, 3.056, 6.885], [-3.063, 3.053, 6.903], [-9.12, 3.045, 6.928], [-6.071, 3.038, 6.921], [-12.136, 5.647, 6.966], [-3.062, 5.638, 7.018], [-6.069, 5.661, 7.005], [-9.12, 5.648, 7.052], [-1.518, 4.458, 7.029], [-10.632, 4.44, 7.034], [-7.586, 4.455, 7.04], [-4.574, 4.437, 7.035], [-12.108, 1.455, 7.793], [-3.094, 1.46, 7.83], [-9.128, 1.465, 7.884], [-6.046, 1.453, 7.884], [-1.511, 1.473, 8.778], [-10.654, 1.47, 8.965], [-7.587, 1.447, 8.912], [-1.496, 4.335, 8.982], [-4.55, 1.464, 8.997], [-10.664, 4.36, 9.035], [-7.571, 4.345, 9.01], [-4.585, 4.354, 9.038], [-9.11, 4.447, 9.966], [-3.029, 4.39, 9.966], [-0.017, 4.378, 10.075], [-6.086, 4.292, 10.078], [-1.492, 1.597, 10.608], [-9.038, 2.789, 10.906], [-10.753, 1.371, 10.899], [-7.55, 1.392, 10.79], [-2.958, 2.806, 10.955], [-0.045, 2.772, 11.025], [-2.927, 0.186, 10.976], [-4.494, 1.611, 10.975], [-6.096, 2.688, 11.024], [-0.15, 0.167, 11.053], [-9.113, 0.159, 11.051], [-6.137, 0.046, 11.147], [-9.122, 2.934, 12.74], [-10.551, 1.541, 12.87], [-4.356, 1.31, 12.976], [-7.804, 1.526, 13.273], [-10.553, 4.074, 13.158], [-4.166, 4.363, 13.263], [-2.513, 5.779, 13.156], [-7.784, 4.199, 13.384], [-5.942, 5.603, 13.41], [-1.698, 1.923, 13.726], [-9.413, 5.744, 13.799], [-11.911, 2.713, 14.191], [-3.598, 2.756, 14.518], [-7.424, 2.832, 15.103], [-11.588, 5.752, 16.054], [-3.511, 5.788, 16.169], [-7.483, 5.804, 16.267], [-1.491, 4.374, 16.378], [-5.448, 4.326, 16.623], [-9.556, 4.33, 16.607], [-9.62, 1.5, 17.693], [-1.46, 1.485, 17.699], [-5.44, 1.508, 17.785], [-11.618, 4.485, 18.784], [-3.43, 4.485, 18.855], [-7.518, 4.445, 18.854], [-11.605, 1.631, 19.88], [-3.44, 1.642, 19.937], [-7.538, 1.603, 19.914], [-9.562, 0.115, 20.437], [-1.428, 0.133, 20.494], [-5.501, 0.118, 20.497], [-9.569, 3.067, 21.511], [-1.418, 3.076, 21.599], [-5.514, 3.088, 21.57], [-11.511, 0.239, 22.661], [-3.472, 0.239, 22.656], [-7.578, 0.264, 22.67]]}, "structure_relaxed_in_r2scan": {"lattice_angstrom": [[0.0, 5.808, 0.0], [-12.153, 0.0, 0.0], [-5.276, -1.77, 41.012]], "species": ["Si", "Si", "Si", "Si", "Si", "Ga", "Y", "Y", "O", "Y", "O", "Ga", "Y", "Ga", "O", "O", "O", "O", "Ga", "O", "Y", "O", "O", "Y", "O", "O", "O", "O", "O", "Ga", "O", "Ga", "Ga", "O", "O", "Ga", "Ga", "Ga", "Ga", "Ga", "O", "O", "O", "O", "O", "O", "O", "O", "Ga", "Ga", "Ga", "Ga", "Ga", "O", "Ga", "O", "Ga", "Ga", "O", "O", "O", "O", "O", "O", "O", "O", "O", "O", "O", "O", "O", "O", "Ga", "Ga", "Ga", "Ga", "Ga", "Ga", "Ga", "Ga", "O", "O", "O", "O", "O", "O", "O", "O", "Ga", "Ga", "Ga", "Ga", "Ga", "Ga", "Ga", "Ga", "O", "O", "O", "O", "O", "O", "O", "O", "O", "O", "O", "O", "O", "O", "O", "O", "Ga", "Ga", "Ga", "Ga", "Ga", "Ga", "Ga", "Ga", "O", "O", "O", "O", "O", "O", "O", "O", "Ga", "Ga", "Ga", "Ga", "Ga", "Ga", "Ga", "Ga", "O", "O", "O", "O", "O", "O", "O", "O", "O", "O", "O", "O", "O", "O", "O", "O", "Ga", "Ga", "Ga", "Ga", "Ga", "Ga", "Ga", "Ga", "O", "O", "O", "O", "O", "O", "O", "O", "Ga", "Ga", "Ga", "Ga", "Ga", "O", "Ga", "Ga", "O", "O", "O", "Ga", "O", "O", "O", "O", "Ga", "O", "O", "O", "O", "O", "Y", "O", "Y", "O", "Y", "Y", "Y", "Y", "Si", "Si", "Si", "Si", "Si", "Si", "Y", "Y", "Y", "Y", "Y", "Y", "Si", "Si", "Si", "Si", "Si", "Si", "Y", "Y", "Y", "Y", "Y", "Y"], "cartesian_positions_angstrom": [[-6.312, 4.975, -17.302], [-10.405, 4.904, -17.254], [-2.312, 5.064, -17.232], [-4.299, 3.718, -16.843], [-0.453, 3.59, -16.629], [-8.22, 3.439, -16.627], [-0.118, 0.691, -15.733], [-8.487, 0.562, -15.463], [-10.459, 1.736, -14.978], [-4.585, 2.326, -14.283], [-6.724, 1.287, -14.244], [-7.653, 3.044, -14.125], [-10.632, 3.91, -14.126], [-1.483, 2.514, -14.097], [-12.057, 5.657, -13.608], [-9.249, 5.571, -13.547], [-4.127, 0.398, -13.436], [-6.101, 3.621, -13.252], [-10.552, 1.077, -13.106], [-2.932, 3.351, -13.028], [-2.131, 5.492, -13.0], [0.072, 2.705, -12.903], [-9.105, 2.684, -12.888], [-6.1, 5.689, -12.685], [-10.641, 1.354, -11.168], [-1.675, 1.464, -11.152], [-7.407, 1.591, -11.028], [-10.602, 4.074, -10.987], [-4.635, 1.734, -11.014], [0.001, 2.852, -11.017], [-1.538, 4.304, -11.014], [-9.002, 2.941, -11.013], [-3.054, 2.961, -11.024], [-4.64, 4.437, -10.988], [-7.498, 4.345, -10.968], [-6.053, 3.034, -10.737], [-10.629, 5.664, -10.071], [-1.512, 0.042, -9.936], [-4.542, 0.171, -9.925], [-7.603, 0.099, -9.909], [-0.02, 2.809, -9.05], [-9.072, 2.84, -9.018], [-12.118, 0.011, -8.998], [-3.049, 2.931, -9.003], [-9.15, 0.028, -8.985], [-3.031, 0.101, -8.93], [-6.066, 0.121, -8.911], [-6.064, 2.958, -8.843], [-10.632, 2.871, -7.999], [-1.518, 2.906, -7.952], [-7.62, 2.923, -7.856], [-4.51, 2.945, -7.851], [-12.135, 5.715, -7.052], [-10.636, 4.471, -7.056], [-9.142, 5.724, -7.038], [-1.506, 4.509, -7.035], [-3.018, 5.743, -7.007], [-6.075, 5.736, -7.005], [-7.613, 4.536, -6.981], [-4.537, 4.542, -6.949], [-10.636, 1.329, -6.911], [-1.507, 1.344, -6.901], [-7.614, 1.338, -6.871], [-4.537, 1.356, -6.863], [-3.018, 0.159, -5.038], [0.007, 0.147, -5.064], [-9.134, 0.151, -5.051], [-6.077, 0.16, -5.039], [-3.038, 2.77, -4.931], [0.0, 2.77, -4.931], [-9.115, 2.77, -4.931], [-6.076, 2.77, -4.931], [-1.519, 1.561, -4.864], [-10.634, 1.561, -4.864], [-7.596, 1.561, -4.864], [-4.557, 1.561, -4.864], [-3.038, 4.38, -4.054], [0.0, 4.38, -4.054], [-9.115, 4.38, -4.054], [-6.076, 4.38, -4.054], [-1.519, 4.423, -3.02], [-10.634, 4.423, -3.02], [-7.596, 4.423, -3.02], [-4.557, 4.423, -3.02], [-1.519, 1.426, -2.931], [-10.634, 1.426, -2.931], [-7.596, 1.426, -2.931], [-4.557, 1.426, -2.931], [0.0, 1.469, -1.897], [-9.115, 1.469, -1.897], [-6.076, 1.469, -1.897], [-3.038, 1.469, -1.897], [-1.519, 4.288, -1.087], [-10.634, 4.288, -1.087], [-7.596, 4.288, -1.087], [-4.557, 4.288, -1.087], [0.0, 3.079, -1.02], [-9.115, 3.079, -1.02], [-6.076, 3.079, -1.02], [-3.038, 3.079, -1.02], [0.0, 5.69, -0.913], [-9.115, 5.69, -0.913], [-6.076, 5.69, -0.913], [-3.038, 5.69, -0.913], [-1.519, 4.504, 0.913], [-10.634, 4.504, 0.913], [-7.596, 4.504, 0.913], [-4.557, 4.504, 0.913], [-1.519, 1.308, 1.02], [-10.634, 1.308, 1.02], [-7.596, 1.308, 1.02], [-4.557, 1.308, 1.02], [0.0, 0.099, 1.087], [-9.115, 0.099, 1.087], [-6.076, 0.099, 1.087], [-3.038, 0.099, 1.087], [-1.519, 2.918, 1.897], [-10.634, 2.918, 1.897], [-7.596, 2.918, 1.897], [-4.557, 2.918, 1.897], [0.0, 2.961, 2.931], [-9.115, 2.961, 2.931], [-6.076, 2.961, 2.931], [-3.038, 2.961, 2.931], [0.0, 5.772, 3.02], [-9.115, 5.772, 3.02], [-6.076, 5.772, 3.02], [-3.038, 5.772, 3.02], [-10.634, 0.006, 4.054], [-7.596, 0.006, 4.054], [-4.557, 0.006, 4.054], [-1.519, 0.006, 4.054], [0.0, 2.826, 4.864], [-9.115, 2.826, 4.864], [-6.076, 2.826, 4.864], [-3.038, 2.826, 4.864], [-10.634, 1.616, 4.931], [-7.596, 1.616, 4.931], [-4.557, 1.616, 4.931], [-1.519, 1.616, 4.931], [-10.609, 4.223, 5.028], [-7.592, 4.228, 5.047], [-4.573, 4.223, 5.03], [-1.523, 4.223, 5.03], [-12.131, 3.055, 6.846], [-3.062, 3.051, 6.862], [-9.105, 3.036, 6.898], [-6.07, 3.031, 6.9], [-12.133, 5.651, 6.903], [-3.061, 5.649, 6.94], [-6.068, 5.674, 6.981], [-9.1, 5.66, 7.004], [-1.519, 4.464, 7.029], [-10.62, 4.448, 7.036], [-7.576, 4.454, 7.054], [-4.572, 4.443, 7.053], [-12.103, 1.448, 7.782], [-3.097, 1.451, 7.821], [-9.095, 1.458, 7.92], [-6.06, 1.45, 7.938], [-1.512, 1.466, 8.732], [-10.649, 1.456, 8.913], [-7.582, 1.439, 8.964], [-1.507, 4.354, 8.944], [-4.535, 1.452, 8.972], [-10.652, 4.361, 8.976], [-7.557, 4.347, 8.99], [-4.564, 4.369, 9.013], [-9.107, 4.441, 9.952], [-3.019, 4.386, 9.993], [-0.008, 4.364, 10.036], [-6.069, 4.315, 10.083], [-1.494, 1.553, 10.587], [-9.082, 2.797, 10.86], [-10.75, 1.37, 10.892], [-7.546, 1.406, 10.943], [-2.947, 2.772, 10.889], [-0.046, 2.739, 10.897], [-2.887, 0.174, 10.979], [-4.491, 1.592, 11.027], [-6.061, 2.702, 10.973], [-0.128, 0.156, 10.972], [-9.143, 0.156, 10.989], [-6.087, 0.062, 11.128], [-9.206, 2.979, 12.703], [-10.573, 1.571, 12.826], [-4.346, 1.323, 12.952], [-7.79, 1.507, 13.009], [-10.64, 4.125, 13.069], [-4.116, 4.355, 13.19], [-2.473, 5.794, 13.239], [-7.814, 4.192, 13.269], [-5.888, 5.58, 13.466], [-1.639, 1.944, 13.714], [-9.425, 5.752, 13.756], [-11.857, 2.761, 14.312], [-3.575, 2.785, 14.515], [-7.431, 2.807, 14.975], [-11.574, 5.754, 15.973], [-3.59, 5.814, 16.073], [-7.482, 5.8, 16.118], [-1.517, 4.39, 16.308], [-5.471, 4.274, 16.539], [-9.646, 4.214, 16.521], [-9.606, 1.492, 17.626], [-1.486, 1.519, 17.604], [-5.492, 1.528, 17.729], [-11.637, 4.484, 18.7], [-3.477, 4.496, 18.767], [-7.546, 4.472, 18.748], [-11.621, 1.614, 19.819], [-3.465, 1.636, 19.874], [-7.568, 1.633, 19.858], [-9.597, 0.09, 20.412], [-1.452, 0.12, 20.453], [-5.522, 0.102, 20.485], [-9.584, 3.072, 21.463], [-1.451, 3.086, 21.536], [-5.542, 3.09, 21.535], [-11.542, 0.235, 22.616], [-3.501, 0.249, 22.633], [-7.585, 0.27, 22.619]]}}, {"contact_face": "(021)", "contact_strains_percent": [-0.4, -5.0], "area_angstrom2": 52.9, "formula": "Ga51O84Si16Y21", "electron_barrier_eV": 0.26, "hole_barrier_eV": 3.93, "interface_energy_J_per_m2": -3.53, "rough_electron_barriers_at_the_semiconductors_upper_and_lower_faces_from_the_field_in_its_middle_eV": [1.0, -0.48], "k_mesh": [4, 4, 1], "largest_force_eV_per_angstrom": 0.064, "relaxation_settled": true, "thickest_mixed_layer_angstrom": 2.6, "contact_atoms": 37, "contact_atoms_over_3.6_angstrom_from_the_semiconductors": 19, "structure_from_the_learned_potential": {"lattice_angstrom": [[3.038, 5.808, 0.0], [-6.077, 5.808, 0.0], [1.901, 1.603, 41.708]], "species": ["Si", "Si", "Si", "Si", "O", "Y", "Y", "Y", "Y", "O", "O", "Ga", "O", "O", "O", "Y", "Ga", "O", "O", "O", "Ga", "O", "Ga", "O", "Ga", "O", "Ga", "Ga", "Ga", "O", "O", "O", "O", "O", "O", "Ga", "Ga", "Ga", "O", "Ga", "Ga", "O", "O", "Ga", "O", "O", "O", "O", "O", "O", "O", "O", "O", "Ga", "Ga", "Ga", "Ga", "Ga", "Ga", "O", "O", "O", "O", "O", "O", "Ga", "Ga", "Ga", "Ga", "Ga", "Ga", "O", "O", "O", "O", "O", "O", "O", "O", "O", "O", "O", "O", "Ga", "Ga", "Ga", "Ga", "Ga", "Ga", "O", "O", "O", "O", "O", "O", "Ga", "Ga", "Ga", "Ga", "Ga", "Ga", "O", "O", "O", "O", "O", "O", "O", "O", "O", "O", "O", "O", "Ga", "Ga", "Ga", "Ga", "Ga", "Ga", "O", "O", "O", "O", "O", "O", "Ga", "Ga", "Ga", "Ga", "Ga", "O", "Ga", "O", "O", "O", "O", "O", "O", "O", "O", "Ga", "O", "O", "Y", "O", "Y", "Y", "Y", "Si", "Si", "Si", "Si", "Y", "Y", "Y", "Y", "Si", "Si", "Si", "Si", "Y", "Y", "Y", "Y", "Si", "Si", "Si", "Si", "Y", "Y", "Y", "Y"], "cartesian_positions_angstrom": [[-0.537, 6.006, -16.854], [-3.266, 8.893, -16.737], [-4.662, 4.66, -15.996], [1.1, 7.365, -16.002], [0.19, 3.576, -15.431], [0.647, 1.529, -14.963], [-1.813, 4.152, -14.854], [-1.625, 7.84, -14.535], [1.493, 4.393, -13.762], [-2.474, 5.952, -13.517], [-0.172, 0.252, -13.303], [1.327, 7.382, -13.14], [-0.198, 2.921, -13.0], [-2.895, 8.956, -12.996], [-3.091, 3.086, -13.007], [-4.403, 5.001, -12.88], [-0.935, 5.806, -12.395], [-4.514, 7.264, -11.157], [-1.556, 1.627, -11.126], [1.504, 4.221, -11.185], [0.052, 2.873, -11.035], [-1.46, 7.276, -11.063], [-3.058, 8.605, -11.039], [-1.533, 4.432, -11.045], [-3.044, 2.938, -10.886], [-1.499, 10.039, -10.855], [1.514, 5.769, -10.128], [-4.583, 5.88, -9.896], [-1.519, 5.833, -9.772], [0.014, 2.885, -9.08], [-3.043, 8.66, -9.067], [-0.077, 0.063, -9.032], [-3.018, 2.884, -8.99], [0.088, 5.868, -8.993], [-3.076, 5.888, -8.917], [1.527, 2.904, -7.954], [-1.537, 8.716, -7.936], [-1.48, 2.883, -7.934], [-1.499, 4.528, -7.122], [-3.056, 11.542, -7.035], [0.028, 5.73, -7.024], [-4.579, 4.522, -7.08], [1.526, 4.495, -7.048], [-3.048, 5.723, -6.994], [-1.511, 7.144, -6.944], [-4.577, 7.15, -6.939], [1.534, 7.146, -6.916], [-3.036, 5.952, -5.084], [0.004, 0.144, -5.084], [-0.004, 5.953, -5.088], [-3.038, 8.578, -4.931], [0.0, 2.77, -4.931], [0.0, 8.578, -4.931], [-1.519, 7.369, -4.864], [-4.557, 7.369, -4.864], [-1.519, 1.561, -4.864], [-3.038, 4.38, -4.054], [-3.038, 10.188, -4.054], [0.0, 4.38, -4.054], [-1.519, 4.423, -3.02], [-4.557, 4.423, -3.02], [1.519, 4.423, -3.02], [-1.519, 7.234, -2.931], [-4.557, 7.234, -2.931], [1.519, 7.234, -2.931], [0.0, 7.276, -1.897], [-3.038, 7.276, -1.897], [0.0, 1.469, -1.897], [-1.519, 4.288, -1.087], [-1.519, 10.096, -1.087], [1.519, 4.288, -1.087], [0.0, 3.079, -1.02], [-3.038, 3.079, -1.02], [-3.038, 8.886, -1.02], [0.0, 5.69, -0.913], [-3.038, 5.69, -0.913], [-3.038, 11.498, -0.913], [-1.519, 4.504, 0.913], [-4.557, 4.504, 0.913], [1.519, 4.504, 0.913], [-1.519, 7.116, 1.02], [-4.557, 7.116, 1.02], [1.519, 7.116, 1.02], [0.0, 5.907, 1.087], [-3.038, 5.907, 1.087], [0.0, 0.099, 1.087], [-1.519, 2.918, 1.897], [-1.519, 8.726, 1.897], [1.519, 2.918, 1.897], [0.0, 2.961, 2.931], [-3.038, 2.961, 2.931], [-3.038, 8.769, 2.931], [0.0, 5.772, 3.02], [-3.038, 5.772, 3.02], [-3.038, 11.58, 3.02], [1.519, 5.814, 4.054], [-1.519, 5.814, 4.054], [-4.557, 5.814, 4.054], [0.0, 2.826, 4.864], [0.0, 8.634, 4.864], [-3.038, 8.634, 4.864], [-4.557, 7.424, 4.931], [-1.519, 1.616, 4.931], [-1.519, 7.424, 4.931], [1.522, 4.233, 5.061], [-1.522, 4.236, 5.063], [-1.518, 10.042, 5.061], [0.008, 3.045, 6.886], [-3.041, 3.049, 6.893], [-3.042, 8.849, 6.897], [-3.045, 11.47, 6.989], [0.005, 5.658, 6.991], [-3.036, 5.656, 7.029], [-4.566, 4.457, 7.022], [1.52, 4.446, 7.044], [-1.511, 4.451, 7.03], [0.0, 1.464, 7.849], [-0.011, 7.268, 7.848], [-3.034, 7.275, 7.881], [-1.522, 1.494, 8.905], [-4.57, 7.294, 8.929], [-1.511, 7.294, 8.937], [-1.551, 10.132, 8.968], [-1.478, 4.313, 8.979], [1.521, 4.336, 9.014], [-3.04, 4.316, 9.91], [-3.032, 10.127, 10.032], [0.012, 4.411, 10.052], [-1.574, 1.54, 10.802], [-4.556, 7.329, 10.84], [-0.029, 0.161, 10.952], [-1.488, 7.302, 10.884], [0.006, 8.633, 11.014], [-3.026, 5.884, 10.929], [-3.05, 8.534, 11.006], [-0.018, 5.981, 11.03], [0.005, 2.845, 11.091], [-1.868, 10.207, 12.704], [-1.369, 1.389, 12.742], [-4.504, 7.18, 12.91], [2.925, 5.72, 12.931], [-1.648, 7.078, 12.923], [-1.29, 4.558, 14.036], [-3.093, 5.344, 13.086], [1.496, 4.41, 13.375], [-2.819, 8.684, 13.731], [-0.018, 2.842, 13.597], [0.125, 6.273, 13.895], [-6.136, 5.921, 15.533], [-0.218, 8.692, 15.638], [-1.536, 4.526, 15.896], [-4.511, 7.497, 16.228], [1.19, 4.358, 17.267], [-1.804, 7.142, 17.316], [-4.236, 4.822, 17.405], [-1.228, 1.96, 17.406], [-4.614, 7.452, 18.652], [-1.568, 4.511, 18.726], [-2.937, 9.069, 19.303], [0.099, 6.139, 19.341], [2.797, 5.853, 20.508], [-0.252, 8.756, 20.498], [-2.718, 6.341, 20.664], [0.319, 3.442, 20.673], [-3.08, 8.954, 21.834], [-0.018, 6.045, 21.842], [-4.401, 4.762, 22.483], [-1.391, 1.875, 22.466], [-4.787, 7.354, 23.702], [-1.708, 4.472, 23.672], [-1.224, 7.873, 23.821], [1.911, 4.963, 23.95]]}, "structure_relaxed_in_r2scan": {"lattice_angstrom": [[3.038, 5.808, 0.0], [-6.077, 5.808, 0.0], [2.021, 1.627, 41.724]], "species": ["Si", "Si", "Si", "Si", "O", "Y", "Y", "Y", "Y", "O", "O", "Ga", "O", "O", "O", "Y", "Ga", "O", "O", "O", "Ga", "O", "Ga", "O", "Ga", "O", "Ga", "Ga", "Ga", "O", "O", "O", "O", "O", "O", "Ga", "Ga", "Ga", "O", "Ga", "Ga", "O", "O", "Ga", "O", "O", "O", "O", "O", "O", "O", "O", "O", "Ga", "Ga", "Ga", "Ga", "Ga", "Ga", "O", "O", "O", "O", "O", "O", "Ga", "Ga", "Ga", "Ga", "Ga", "Ga", "O", "O", "O", "O", "O", "O", "O", "O", "O", "O", "O", "O", "Ga", "Ga", "Ga", "Ga", "Ga", "Ga", "O", "O", "O", "O", "O", "O", "Ga", "Ga", "Ga", "Ga", "Ga", "Ga", "O", "O", "O", "O", "O", "O", "O", "O", "O", "O", "O", "O", "Ga", "Ga", "Ga", "Ga", "Ga", "Ga", "O", "O", "O", "O", "O", "O", "Ga", "Ga", "Ga", "Ga", "Ga", "O", "Ga", "O", "O", "O", "O", "O", "O", "O", "O", "Ga", "O", "O", "Y", "O", "Y", "Y", "Y", "Si", "Si", "Si", "Si", "Y", "Y", "Y", "Y", "Si", "Si", "Si", "Si", "Y", "Y", "Y", "Y", "Si", "Si", "Si", "Si", "Y", "Y", "Y", "Y"], "cartesian_positions_angstrom": [[-0.628, 6.021, -16.855], [-3.367, 8.861, -16.69], [-4.735, 4.634, -15.991], [1.013, 7.32, -15.955], [0.083, 3.577, -15.454], [0.603, 1.518, -15.037], [-1.908, 4.188, -14.958], [-1.702, 7.832, -14.526], [1.534, 4.35, -13.875], [-2.464, 5.915, -13.498], [-0.202, 0.257, -13.305], [1.362, 7.439, -13.182], [-0.142, 2.948, -12.975], [-2.872, 8.989, -12.944], [-3.085, 3.062, -12.962], [-4.416, 5.017, -12.88], [-0.873, 5.764, -12.425], [-4.51, 7.273, -11.109], [-1.548, 1.628, -11.114], [1.534, 4.201, -11.095], [0.068, 2.885, -11.04], [-1.464, 7.307, -11.028], [-3.05, 8.624, -11.033], [-1.525, 4.411, -11.005], [-3.035, 2.953, -10.9], [-1.49, 10.063, -10.827], [1.505, 5.785, -10.118], [-4.58, 5.885, -9.872], [-1.52, 5.856, -9.8], [0.018, 2.884, -9.038], [-3.031, 8.666, -9.016], [-0.079, 0.066, -8.993], [-3.013, 2.889, -8.963], [0.075, 5.869, -8.959], [-3.062, 5.884, -8.886], [1.532, 2.912, -7.944], [-1.524, 8.718, -7.926], [-1.479, 2.892, -7.928], [-1.498, 4.515, -7.041], [-3.054, 11.542, -7.034], [0.027, 5.725, -7.022], [-4.575, 4.517, -7.026], [1.528, 4.494, -6.996], [-3.041, 5.716, -6.986], [-1.508, 7.147, -6.892], [-4.572, 7.152, -6.895], [1.532, 7.149, -6.878], [-3.036, 5.959, -5.049], [0.005, 0.151, -5.051], [0.001, 5.96, -5.052], [-3.038, 8.578, -4.931], [0.0, 2.77, -4.931], [0.0, 8.578, -4.931], [-1.519, 7.369, -4.864], [-4.557, 7.369, -4.864], [-1.519, 1.561, -4.864], [-3.038, 4.38, -4.054], [-3.038, 10.188, -4.054], [0.0, 4.38, -4.054], [-1.519, 4.423, -3.02], [-4.557, 4.423, -3.02], [1.519, 4.423, -3.02], [-1.519, 7.234, -2.931], [-4.557, 7.234, -2.931], [1.519, 7.234, -2.931], [0.0, 7.276, -1.897], [-3.038, 7.276, -1.897], [0.0, 1.469, -1.897], [-1.519, 4.288, -1.087], [-1.519, 10.096, -1.087], [1.519, 4.288, -1.087], [0.0, 3.079, -1.02], [-3.038, 3.079, -1.02], [-3.038, 8.886, -1.02], [0.0, 5.69, -0.913], [-3.038, 5.69, -0.913], [-3.038, 11.498, -0.913], [-1.519, 4.504, 0.913], [-4.557, 4.504, 0.913], [1.519, 4.504, 0.913], [-1.519, 7.116, 1.02], [-4.557, 7.116, 1.02], [1.519, 7.116, 1.02], [0.0, 5.907, 1.087], [-3.038, 5.907, 1.087], [0.0, 0.099, 1.087], [-1.519, 2.918, 1.897], [-1.519, 8.726, 1.897], [1.519, 2.918, 1.897], [0.0, 2.961, 2.931], [-3.038, 2.961, 2.931], [-3.038, 8.769, 2.931], [0.0, 5.772, 3.02], [-3.038, 5.772, 3.02], [-3.038, 11.58, 3.02], [1.519, 5.814, 4.054], [-1.519, 5.814, 4.054], [-4.557, 5.814, 4.054], [0.0, 2.826, 4.864], [0.0, 8.634, 4.864], [-3.038, 8.634, 4.864], [-4.557, 7.424, 4.931], [-1.519, 1.616, 4.931], [-1.519, 7.424, 4.931], [1.519, 4.224, 5.027], [-1.523, 4.226, 5.03], [-1.521, 10.032, 5.026], [0.005, 3.043, 6.858], [-3.046, 3.046, 6.861], [-3.047, 8.848, 6.865], [-3.044, 11.471, 6.934], [-0.0, 5.662, 6.947], [-3.044, 5.664, 6.958], [-4.566, 4.456, 7.026], [1.517, 4.451, 7.044], [-1.519, 4.456, 7.036], [-0.003, 1.453, 7.84], [-0.022, 7.263, 7.852], [-3.045, 7.264, 7.873], [-1.525, 1.486, 8.861], [-4.576, 7.276, 8.898], [-1.528, 7.275, 8.899], [-1.541, 10.153, 8.944], [-1.505, 4.33, 8.954], [1.526, 4.341, 8.976], [-3.049, 4.331, 9.952], [-3.026, 10.131, 10.02], [0.005, 4.398, 10.02], [-1.578, 1.538, 10.786], [-4.559, 7.328, 10.845], [-0.047, 0.164, 10.914], [-1.505, 7.269, 10.893], [-0.014, 8.585, 10.924], [-3.032, 5.886, 10.958], [-3.049, 8.527, 10.93], [-0.016, 5.974, 10.964], [-0.009, 2.826, 11.008], [-1.845, 10.226, 12.605], [-1.38, 1.408, 12.711], [-4.504, 7.253, 12.846], [2.895, 5.712, 12.913], [-1.649, 7.1, 12.888], [-1.295, 4.566, 13.934], [-3.182, 5.437, 13.254], [1.482, 4.4, 13.304], [-2.802, 8.734, 13.701], [-0.025, 2.822, 13.648], [0.117, 6.28, 13.881], [-6.13, 5.908, 15.466], [-0.211, 8.698, 15.583], [-1.502, 4.515, 15.807], [-4.5, 7.483, 16.147], [1.185, 4.36, 17.233], [-1.807, 7.133, 17.267], [-4.243, 4.812, 17.351], [-1.21, 1.94, 17.367], [-4.608, 7.439, 18.607], [-1.555, 4.522, 18.678], [-2.925, 9.056, 19.266], [0.112, 6.141, 19.305], [2.81, 5.852, 20.48], [-0.244, 8.748, 20.484], [-2.686, 6.366, 20.668], [0.339, 3.456, 20.66], [-3.064, 8.966, 21.848], [0.0, 6.037, 21.868], [-4.354, 4.793, 22.435], [-1.344, 1.889, 22.445], [-4.749, 7.357, 23.739], [-1.686, 4.487, 23.682], [-1.186, 7.884, 23.822], [1.96, 4.994, 23.931]]}}, {"contact_face": "(110)", "contact_strains_percent": [6.6, 0.9], "area_angstrom2": 70.6, "formula": "Ga71O113Si18Y26", "electron_barrier_eV": -0.0, "hole_barrier_eV": 4.19, "interface_energy_J_per_m2": -2.83, "rough_electron_barriers_at_the_semiconductors_upper_and_lower_faces_from_the_field_in_its_middle_eV": [-0.17, 0.16], "k_mesh": [4, 2, 1], "largest_force_eV_per_angstrom": 0.204, "relaxation_settled": true, "thickest_mixed_layer_angstrom": 3.7, "contact_atoms": 44, "contact_atoms_over_3.6_angstrom_from_the_semiconductors": 17, "structure_from_the_learned_potential": {"lattice_angstrom": [[6.077, 0.0, 0.0], [0.0, 11.616, 0.0], [-2.605, 0.355, 43.426]], "species": ["Si", "Si", "Si", "Si", "Si", "Si", "O", "Y", "Y", "Y", "O", "Y", "O", "Y", "O", "Y", "O", "O", "Ga", "O", "Ga", "Ga", "Y", "O", "O", "Ga", "O", "O", "O", "O", "O", "Ga", "O", "Ga", "O", "O", "Ga", "Ga", "Ga", "Ga", "Ga", "Ga", "O", "O", "O", "O", "O", "O", "O", "O", "Ga", "Ga", "Ga", "Ga", "Ga", "Ga", "Ga", "Ga", "O", "O", "O", "O", "O", "O", "O", "O", "O", "O", "O", "O", "O", "O", "O", "O", "Ga", "Ga", "Ga", "Ga", "Ga", "Ga", "Ga", "Ga", "O", "O", "O", "O", "O", "O", "O", "O", "Ga", "Ga", "Ga", "Ga", "Ga", "Ga", "Ga", "Ga", "O", "O", "O", "O", "O", "O", "O", "O", "O", "O", "O", "O", "O", "O", "O", "O", "Ga", "Ga", "Ga", "Ga", "Ga", "Ga", "Ga", "Ga", "O", "O", "O", "O", "O", "O", "O", "O", "Ga", "Ga", "Ga", "Ga", "Ga", "Ga", "Ga", "Ga", "O", "O", "O", "O", "O", "O", "O", "O", "O", "O", "O", "O", "O", "O", "O", "Ga", "O", "Ga", "Ga", "Ga", "Ga", "Ga", "Ga", "Ga", "O", "O", "O", "O", "O", "O", "O", "O", "Ga", "Ga", "Ga", "Ga", "Ga", "Ga", "O", "O", "O", "Ga", "O", "O", "O", "O", "O", "Ga", "Ga", "Y", "Ga", "O", "Ga", "O", "O", "O", "Y", "O", "O", "Y", "Y", "O", "Y", "Y", "O", "Y", "Si", "Si", "Si", "Si", "Si", "Si", "Y", "Y", "Y", "Y", "Y", "Y", "Si", "Si", "Si", "Si", "Si", "Si", "Y", "Y", "Y", "Y", "Y", "Y"], "cartesian_positions_angstrom": [[4.436, 4.136, -18.429], [4.166, 0.258, -18.377], [4.482, 7.879, -18.261], [3.008, 9.772, -17.928], [2.924, 2.386, -17.778], [2.93, 5.991, -17.781], [0.803, 0.405, -16.765], [5.851, 10.013, -16.585], [5.659, 2.179, -16.393], [5.852, 5.801, -16.347], [3.232, 2.429, -16.058], [2.663, 0.087, -15.668], [0.636, 3.901, -15.629], [2.814, 7.897, -15.335], [1.46, 9.672, -15.24], [2.577, 4.426, -14.786], [1.232, 6.434, -14.711], [4.357, 6.175, -14.682], [4.543, 9.814, -13.81], [1.74, 0.44, -13.732], [5.719, 7.272, -13.684], [4.566, 1.47, -13.285], [1.213, 10.11, -13.12], [2.912, 2.986, -13.055], [3.026, 8.855, -13.082], [1.183, 2.058, -13.0], [4.54, 1.571, -11.194], [1.535, 1.63, -11.037], [4.566, 4.229, -11.011], [4.574, 7.38, -11.012], [1.482, 7.479, -11.003], [3.079, 8.652, -10.918], [4.625, 9.968, -11.002], [3.035, 3.052, -10.938], [1.493, 4.266, -10.99], [1.49, 10.055, -10.933], [6.059, 3.032, -10.804], [6.026, 8.61, -10.619], [4.571, -0.002, -10.099], [1.51, 5.864, -10.04], [4.547, 5.803, -10.016], [1.537, 0.059, -9.969], [6.058, 0.085, -9.032], [3.085, 0.068, -9.034], [3.024, 5.863, -9.02], [6.071, 5.883, -9.015], [3.041, 2.886, -8.99], [6.061, 2.88, -8.929], [3.054, 8.712, -8.943], [6.077, 8.722, -8.791], [1.533, 2.931, -7.896], [4.53, 2.92, -7.878], [1.571, 8.735, -7.825], [4.52, 8.742, -7.802], [6.077, 11.566, -7.045], [6.072, 5.743, -7.044], [3.032, 5.744, -7.038], [3.049, 11.582, -7.038], [1.516, 4.536, -7.036], [4.55, 4.538, -7.04], [1.537, 10.377, -7.037], [4.554, 10.368, -6.991], [1.526, 1.351, -6.928], [4.555, 1.348, -6.904], [1.533, 7.142, -6.893], [4.544, 7.14, -6.888], [-0.0, 5.955, -5.077], [0.006, 0.153, -5.076], [3.036, 5.955, -5.068], [3.036, 0.157, -5.066], [0.0, 8.578, -4.931], [0.0, 2.77, -4.931], [3.038, 8.578, -4.931], [3.038, 2.77, -4.931], [1.519, 7.369, -4.864], [1.519, 1.561, -4.864], [4.557, 7.369, -4.864], [4.557, 1.561, -4.864], [0.0, 4.38, -4.054], [0.0, 10.188, -4.054], [3.038, 4.38, -4.054], [3.038, 10.188, -4.054], [1.519, 4.423, -3.02], [1.519, 10.231, -3.02], [4.557, 4.423, -3.02], [4.557, 10.231, -3.02], [1.519, 7.234, -2.931], [1.519, 1.426, -2.931], [4.557, 7.234, -2.931], [4.557, 1.426, -2.931], [3.038, 7.276, -1.897], [3.038, 1.469, -1.897], [0.0, 7.276, -1.897], [0.0, 1.469, -1.897], [1.519, 4.288, -1.087], [1.519, 10.096, -1.087], [4.557, 4.288, -1.087], [4.557, 10.096, -1.087], [3.038, 3.079, -1.02], [3.038, 8.886, -1.02], [0.0, 3.079, -1.02], [0.0, 8.886, -1.02], [3.038, 5.69, -0.913], [3.038, 11.498, -0.913], [0.0, 5.69, -0.913], [0.0, 11.498, -0.913], [1.519, 4.504, 0.913], [1.519, 10.312, 0.913], [4.557, 4.504, 0.913], [4.557, 10.312, 0.913], [1.519, 7.116, 1.02], [1.519, 1.308, 1.02], [4.557, 7.116, 1.02], [4.557, 1.308, 1.02], [3.038, 5.907, 1.087], [3.038, 0.099, 1.087], [0.0, 5.907, 1.087], [0.0, 0.099, 1.087], [1.519, 2.918, 1.897], [1.519, 8.726, 1.897], [4.557, 2.918, 1.897], [4.557, 8.726, 1.897], [3.038, 2.961, 2.931], [3.038, 8.769, 2.931], [0.0, 2.961, 2.931], [0.0, 8.769, 2.931], [3.038, 5.772, 3.02], [3.038, 11.58, 3.02], [0.0, 5.772, 3.02], [0.0, 11.58, 3.02], [4.557, 5.814, 4.054], [4.557, 0.006, 4.054], [1.519, 5.814, 4.054], [1.519, 0.006, 4.054], [3.038, 2.826, 4.864], [3.038, 8.634, 4.864], [0.0, 2.826, 4.864], [0.0, 8.634, 4.864], [4.557, 1.616, 4.931], [4.557, 7.424, 4.931], [1.519, 1.616, 4.931], [1.519, 7.424, 4.931], [4.562, 4.234, 5.058], [4.559, 10.048, 5.084], [1.516, 4.237, 5.076], [1.516, 10.052, 5.1], [3.051, 3.055, 6.903], [3.066, 8.847, 6.912], [6.039, 3.054, 6.919], [6.067, 8.843, 6.937], [3.074, 5.67, 6.998], [0.003, 5.658, 7.043], [6.037, 11.466, 7.076], [1.538, 4.465, 7.008], [3.038, 11.474, 7.092], [4.564, 4.445, 7.006], [1.507, 10.276, 7.048], [4.542, 10.246, 7.053], [3.127, 7.272, 7.867], [0.011, 7.268, 7.898], [5.958, 1.475, 7.901], [3.046, 1.495, 7.906], [1.459, 1.567, 8.86], [1.585, 7.248, 8.898], [1.557, 4.355, 8.95], [1.532, 10.063, 8.982], [4.544, 4.371, 9.025], [4.592, 7.214, 9.054], [4.54, 10.095, 9.041], [4.502, 1.58, 9.09], [0.025, 4.314, 9.914], [0.016, 10.043, 9.998], [3.034, 4.38, 10.016], [3.014, 10.287, 10.019], [1.404, 1.459, 10.698], [1.625, 7.333, 10.75], [0.079, 0.043, 10.919], [0.101, 8.454, 11.001], [2.849, 0.245, 10.993], [4.715, 7.079, 11.01], [0.157, 5.807, 11.116], [3.041, 8.706, 11.125], [2.946, 5.912, 11.164], [2.843, 2.934, 11.197], [0.2, 2.935, 11.187], [4.315, 1.579, 11.188], [4.08, 9.2, 12.731], [1.251, 4.411, 12.694], [5.456, 11.58, 12.766], [4.535, 7.367, 12.92], [1.549, 10.893, 13.752], [2.708, 9.36, 14.139], [5.709, 4.325, 14.14], [2.761, 3.922, 14.245], [4.004, 5.889, 14.455], [1.806, 6.365, 14.656], [2.782, 0.494, 14.725], [4.357, 2.466, 14.901], [4.384, 10.493, 15.299], [0.541, 10.307, 15.499], [1.556, 8.263, 15.776], [1.21, 4.428, 15.937], [0.211, 2.435, 16.085], [1.377, 0.642, 16.398], [4.367, 8.171, 17.227], [4.344, 4.626, 17.317], [4.395, 0.554, 17.583], [3.078, 2.586, 17.882], [2.817, 6.394, 17.924], [3.008, 10.209, 17.969], [6.02, 10.212, 19.01], [6.044, 2.581, 18.929], [6.037, 6.406, 18.982], [3.031, 0.602, 20.174], [3.098, 4.466, 20.133], [3.092, 8.313, 20.16], [0.088, 0.585, 21.216], [0.092, 4.456, 21.194], [0.07, 8.337, 21.24], [4.634, 10.301, 21.834], [4.652, 2.503, 21.816], [4.642, 6.395, 21.784], [1.681, 10.26, 22.88], [1.672, 2.518, 22.811], [1.645, 6.399, 22.846], [4.706, 0.649, 24.231], [4.752, 4.474, 23.979], [4.757, 8.298, 24.045]]}, "structure_relaxed_in_r2scan": {"lattice_angstrom": [[6.077, 0.0, 0.0], [0.0, 11.616, 0.0], [-2.743, 0.382, 43.406]], "species": ["Si", "Si", "Si", "Si", "Si", "Si", "O", "Y", "Y", "Y", "O", "Y", "O", "Y", "O", "Y", "O", "O", "Ga", "O", "Ga", "Ga", "Y", "O", "O", "Ga", "O", "O", "O", "O", "O", "Ga", "O", "Ga", "O", "O", "Ga", "Ga", "Ga", "Ga", "Ga", "Ga", "O", "O", "O", "O", "O", "O", "O", "O", "Ga", "Ga", "Ga", "Ga", "Ga", "Ga", "Ga", "Ga", "O", "O", "O", "O", "O", "O", "O", "O", "O", "O", "O", "O", "O", "O", "O", "O", "Ga", "Ga", "Ga", "Ga", "Ga", "Ga", "Ga", "Ga", "O", "O", "O", "O", "O", "O", "O", "O", "Ga", "Ga", "Ga", "Ga", "Ga", "Ga", "Ga", "Ga", "O", "O", "O", "O", "O", "O", "O", "O", "O", "O", "O", "O", "O", "O", "O", "O", "Ga", "Ga", "Ga", "Ga", "Ga", "Ga", "Ga", "Ga", "O", "O", "O", "O", "O", "O", "O", "O", "Ga", "Ga", "Ga", "Ga", "Ga", "Ga", "Ga", "Ga", "O", "O", "O", "O", "O", "O", "O", "O", "O", "O", "O", "O", "O", "O", "O", "Ga", "O", "Ga", "Ga", "Ga", "Ga", "Ga", "Ga", "Ga", "O", "O", "O", "O", "O", "O", "O", "O", "Ga", "Ga", "Ga", "Ga", "Ga", "Ga", "O", "O", "O", "Ga", "O", "O", "O", "O", "O", "Ga", "Ga", "Y", "Ga", "O", "Ga", "O", "O", "O", "Y", "O", "O", "Y", "Y", "O", "Y", "Y", "O", "Y", "Si", "Si", "Si", "Si", "Si", "Si", "Y", "Y", "Y", "Y", "Y", "Y", "Si", "Si", "Si", "Si", "Si", "Si", "Y", "Y", "Y", "Y", "Y", "Y"], "cartesian_positions_angstrom": [[4.6, 4.042, -18.494], [4.267, 0.155, -18.339], [4.624, 7.798, -18.302], [3.088, 9.634, -17.89], [2.998, 2.352, -17.8], [3.029, 5.904, -17.822], [0.931, 0.299, -16.833], [5.967, 9.905, -16.59], [5.785, 2.124, -16.56], [5.902, 5.665, -16.43], [3.335, 2.366, -16.097], [2.771, 0.043, -15.713], [0.68, 3.785, -15.603], [2.884, 7.835, -15.392], [1.558, 9.644, -15.177], [2.634, 4.389, -14.844], [1.255, 6.376, -14.728], [4.368, 5.968, -14.754], [4.742, 9.519, -13.61], [1.731, 0.589, -13.833], [5.728, 7.196, -13.934], [4.453, 1.618, -13.264], [1.388, 10.223, -13.11], [2.95, 3.013, -13.001], [3.066, 8.818, -12.93], [1.137, 2.139, -12.989], [4.498, 1.604, -11.125], [1.541, 1.63, -11.005], [4.568, 4.247, -10.938], [4.558, 7.401, -10.936], [1.469, 7.499, -10.948], [3.061, 8.644, -10.919], [4.505, 10.011, -10.83], [3.035, 3.068, -10.911], [1.513, 4.286, -10.913], [1.46, 10.104, -10.898], [6.067, 3.061, -10.827], [5.993, 8.7, -10.734], [4.516, 0.046, -10.038], [1.509, 5.904, -10.013], [4.551, 5.835, -9.987], [1.498, 0.085, -9.941], [6.026, 0.116, -8.978], [3.029, 0.111, -8.956], [3.024, 5.861, -8.968], [6.074, 5.862, -8.961], [3.042, 2.905, -8.936], [6.066, 2.892, -8.914], [3.007, 8.705, -8.898], [6.052, 8.721, -8.832], [1.526, 2.939, -7.886], [4.544, 2.93, -7.87], [1.514, 8.737, -7.844], [4.508, 8.744, -7.847], [6.053, 11.562, -7.039], [6.072, 5.744, -7.035], [3.031, 5.745, -7.036], [3.024, 11.566, -7.028], [1.515, 4.529, -6.969], [4.551, 4.532, -6.975], [1.501, 10.363, -6.981], [4.534, 10.355, -6.958], [1.51, 1.359, -6.877], [4.549, 1.355, -6.864], [1.514, 7.147, -6.857], [4.544, 7.15, -6.86], [-0.005, 5.966, -5.036], [-0.004, 0.16, -5.038], [3.034, 5.966, -5.034], [3.029, 0.163, -5.034], [0.0, 8.578, -4.931], [0.0, 2.77, -4.931], [3.038, 8.578, -4.931], [3.038, 2.77, -4.931], [1.519, 7.369, -4.864], [1.519, 1.561, -4.864], [4.557, 7.369, -4.864], [4.557, 1.561, -4.864], [0.0, 4.38, -4.054], [0.0, 10.188, -4.054], [3.038, 4.38, -4.054], [3.038, 10.188, -4.054], [1.519, 4.423, -3.02], [1.519, 10.231, -3.02], [4.557, 4.423, -3.02], [4.557, 10.231, -3.02], [1.519, 7.234, -2.931], [1.519, 1.426, -2.931], [4.557, 7.234, -2.931], [4.557, 1.426, -2.931], [3.038, 7.276, -1.897], [3.038, 1.469, -1.897], [0.0, 7.276, -1.897], [0.0, 1.469, -1.897], [1.519, 4.288, -1.087], [1.519, 10.096, -1.087], [4.557, 4.288, -1.087], [4.557, 10.096, -1.087], [3.038, 3.079, -1.02], [3.038, 8.886, -1.02], [0.0, 3.079, -1.02], [0.0, 8.886, -1.02], [3.038, 5.69, -0.913], [3.038, 11.498, -0.913], [0.0, 5.69, -0.913], [0.0, 11.498, -0.913], [1.519, 4.504, 0.913], [1.519, 10.312, 0.913], [4.557, 4.504, 0.913], [4.557, 10.312, 0.913], [1.519, 7.116, 1.02], [1.519, 1.308, 1.02], [4.557, 7.116, 1.02], [4.557, 1.308, 1.02], [3.038, 5.907, 1.087], [3.038, 0.099, 1.087], [0.0, 5.907, 1.087], [0.0, 0.099, 1.087], [1.519, 2.918, 1.897], [1.519, 8.726, 1.897], [4.557, 2.918, 1.897], [4.557, 8.726, 1.897], [3.038, 2.961, 2.931], [3.038, 8.769, 2.931], [0.0, 2.961, 2.931], [0.0, 8.769, 2.931], [3.038, 5.772, 3.02], [3.038, 11.58, 3.02], [0.0, 5.772, 3.02], [0.0, 11.58, 3.02], [4.557, 5.814, 4.054], [4.557, 0.006, 4.054], [1.519, 5.814, 4.054], [1.519, 0.006, 4.054], [3.038, 2.826, 4.864], [3.038, 8.634, 4.864], [0.0, 2.826, 4.864], [0.0, 8.634, 4.864], [4.557, 1.616, 4.931], [4.557, 7.424, 4.931], [1.519, 1.616, 4.931], [1.519, 7.424, 4.931], [4.563, 4.227, 5.023], [4.559, 10.04, 5.048], [1.522, 4.232, 5.035], [1.52, 10.042, 5.063], [3.047, 3.063, 6.862], [3.073, 8.852, 6.88], [6.054, 3.064, 6.863], [6.073, 8.849, 6.892], [3.085, 5.675, 6.944], [0.013, 5.677, 6.968], [6.049, 11.474, 6.998], [1.544, 4.474, 7.0], [3.035, 11.48, 7.024], [4.578, 4.451, 7.011], [1.51, 10.279, 7.058], [4.549, 10.259, 7.067], [3.137, 7.268, 7.851], [0.018, 7.271, 7.881], [5.966, 1.474, 7.87], [3.042, 1.49, 7.896], [1.454, 1.578, 8.825], [1.592, 7.266, 8.846], [1.56, 4.384, 8.915], [1.529, 10.108, 8.978], [4.578, 4.386, 8.995], [4.603, 7.225, 8.998], [4.562, 10.138, 9.026], [4.514, 1.593, 8.992], [0.049, 4.324, 9.938], [0.024, 10.113, 10.052], [3.048, 4.395, 9.989], [3.029, 10.302, 10.032], [1.413, 1.516, 10.695], [1.632, 7.352, 10.71], [0.066, 0.13, 10.94], [0.106, 8.459, 10.932], [2.874, 0.302, 10.913], [4.72, 7.088, 11.009], [0.184, 5.85, 11.07], [3.064, 8.682, 11.073], [2.982, 5.957, 11.068], [2.856, 2.959, 11.139], [0.235, 2.983, 11.202], [4.31, 1.618, 11.267], [4.1, 9.157, 12.722], [1.267, 4.564, 12.82], [5.497, 11.642, 12.885], [4.564, 7.317, 12.911], [1.635, 10.806, 13.686], [2.78, 9.257, 14.143], [5.706, 4.29, 14.178], [2.784, 3.862, 14.253], [4.035, 5.869, 14.557], [1.8, 6.284, 14.524], [2.821, 0.426, 14.711], [4.371, 2.415, 14.92], [4.394, 10.396, 15.327], [0.558, 10.197, 15.409], [1.539, 8.192, 15.746], [1.244, 4.359, 15.99], [0.218, 2.409, 16.212], [1.326, 0.548, 16.315], [4.372, 8.085, 17.175], [4.282, 4.533, 17.317], [4.358, 0.473, 17.579], [3.011, 2.495, 17.891], [2.739, 6.312, 17.873], [2.882, 10.152, 17.959], [5.979, 10.132, 18.969], [6.046, 2.521, 18.817], [6.008, 6.339, 18.927], [2.993, 0.525, 20.142], [3.032, 4.396, 20.076], [3.043, 8.242, 20.093], [0.0, 0.521, 21.196], [0.059, 4.377, 21.134], [0.036, 8.284, 21.19], [4.576, 10.23, 21.819], [4.614, 2.438, 21.782], [4.616, 6.325, 21.713], [1.613, 10.205, 22.881], [1.615, 2.43, 22.825], [1.594, 6.346, 22.809], [4.642, 0.576, 24.218], [4.694, 4.425, 23.919], [4.675, 8.216, 23.995]]}}], "notes_on_the_results": {"notes": ["in cells 1, 2, 3 and 4 one or more of the contact's atoms have at least four O neighbours, as in their oxide, which the mixed layer's thickness can miss; the barrier is that of this reacted interface", "in cells 1, 2, 3 and 4 the two interfaces together hold much more O than the semiconductor's formula gives, as the search could add and remove atoms; a real contact with less O to draw on could have another barrier", "at electron barriers under 0.31 eV the Fermi level is inside r²SCAN's own conduction band, whose electrons may hold the barrier up", "in all of its cells the two crystals have mixed, so the interface isn't abrupt: the barrier there is that of the mixed layer found, and not of the contact's own crystal and face, and the interface energy includes the heat of that reaction, as far as this thin cell and short search let it go", "the search could add or remove atoms at the chemical potentials given, as if from a reservoir, and the interface energy includes what that gained; had the two crystals been their only source, with pure elements left over, the same cells would give −0.82 J/m², or less if those elements reacted in turn", "the valence edge is the highest level on the k-mesh, without spin–orbit coupling, so the gap and the hole barrier may be a little over this method's converged values"]}, "run_times": ["structure search with the learned potential PET-MAD, 6 runs (170 to 228 atoms): 687 to 1,149 s each on 16 vCPUs (AMD EPYC).", "r²SCAN relaxation, 4 runs (170 to 228 atoms): 192 to 632 s each on 16 vCPUs (AMD EPYC, Intel Xeon).", "r²SCAN single point (170 atoms): 1,679 s on 16 vCPUs (Intel Xeon).", "r²SCAN single point, 3 runs (172 to 228 atoms): 246 to 292 s each on 16 vCPUs (AMD EPYC, Intel Xeon)."]}